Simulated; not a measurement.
{"step": "CHOH* → CH* + OH*", "covered_by": "CH*, 8 in the cell, or 7.8 a nm²", "face": "Ir(111)", "about": "Part of a network of reactions for the thermal atomic layer deposition of Ir on itself. The slab was cut from the crystal at rev-vdW-DF2's lattice (a = 3.859 Å), and is 11.1 Å thick, with its lowest 67% of atoms held. In rev-vdW-DF2's tests of this slab with Cl, CO and an adatom, a finer k-mesh than the energies' moved an energy of adsorption by up to 0.02 eV (1.0%), a wider cell (where the site was the same) by 0.05 eV (2.3%), and more held layers by 0.06 eV (2.9%), where the percentages are of those energies' mean size.", "method": "Plane-wave PAW DFT in our DFT code. rev-vdW-DF2 made the structures and vibrations, from starts that learned potentials proposed, and r²SCAN+rVV10, optB88-vdW and RPBE are single points on those structures. optB88-vdW is close kin to rev-vdW-DF2, so their agreement shows little. RPBE has no dispersion, so it binds large fragments too weakly, to the slab and to each other. A star marks what is adsorbed. Energies are electronic, with no zero-point energy unless they say so. PET-MAD ran with D3 dispersion. The slab is Ir96, with its lowest 64 atoms held, in a cell of 1.03 nm² by 27.5 Å, with a dipole correction. Its k-mesh is 2×2 shifted for structures and 3×3 shifted for energies, which are extrapolated from a Gaussian smearing of 0.2 eV. Each energy had a search for lower electronic states. rev-vdW-DF2's also tested for a magnet, and the other methods have spin only where it found one. In a bond or a structure the slab's atoms are marked (s) and the layer's (l), and z is from the slab's highest atom under the layer alone. Atoms count as bonded within 1.22 times the sum of their covalent radii plus 0.1 Å, and hollows of different stacking aren't told apart. Wavenumbers are with the slab held still, so by the reduced mass the stretch of a bond to one of its atoms is too low, by up to about half where that atom is much the lighter. The layer is held still too, so the stretch of a heavy atom's bond to one of its light atoms can be several times too low. The layer's copies are spectators, and whatever the equation names is added to them. Every structure has that same count, which stay whole on the slab but are arranged anew, and its energy is taken against the layer alone, as its own search arranged it, which needn't be the lowest way. What is added can squeeze the spectators into the rest of a small cell, which can cost more than on a wide face at this coverage. Only a metal atom that is added, bare or in a complex, may bond to spectators, and not if one of its ligands is their like. Any other bond to one counts as another species, and so as another step. Whether such a layer would form, or last at a process's temperature, isn't tested here. Each reactant and product is at its lowest found, in a cell of its own with the whole layer.", "the_layer_alone_in_rev-vdW-DF2": {"copies_by_their_bonds": {"C to 3 Ir": 8}}, "search": "The learned potential PET-MAD began 18 scans and 40 guesses with the bonds half made, tried tops in 64 further arrangements of the spectators, and refined the lowest. DFT tried 3 of its lowest paths, and a lower one may exist. Moves between sites, of the spectators too, are taken to be faster than the step.", "known_errors": ["Against 15 barriers of small molecules on Ru, Rh, Ir and NiAl, derived from measurements (three are those of functionals that match molecular beams, one of them RPBE), the mean absolute error was 0.41 eV (46% of the mean size) in rev-vdW-DF2, 0.50 (55%) in r²SCAN+rVV10, 0.35 (39%) in optB88-vdW and 0.16 (18%) in RPBE. On average rev-vdW-DF2 put the 7 from the gas 0.56 eV (77%) too low, the 5 splittings on the surface 0.29 eV (31%) too low and the 3 recombinations 0.28 eV (22%) too high. In rev-vdW-DF2, 29 differences between them of over 0.2 eV (0.87 on average) were 58% off, and 86% had the right sign. So rev-vdW-DF2 missed our pass mark (0.2 eV and 25%, with differences under 50% off and 85% right in sign). RPBE met it. Trends between faces are barely tested. No measured case had a halogen, a precursor or a large ligand, or was on Mo or a silicide.", "That check is of clean faces. Among spectators only two values were checked, water's binding among O on Ru and CO's barrier to burning among O on Rh (with 0.44 of a layer, against the measured 0.5), and the mean absolute error was 0.18 eV (20% of the mean size) in rev-vdW-DF2, 0.33 (37%) in r²SCAN+rVV10, 0.18 (21%) in optB88-vdW and 0.27 (30%) in RPBE. These are too few for a pass.", "A lower arrangement may exist. A fragment that is no step's reactant has seldom had such a start.", "Of 161 random states and tops on covered faces, a search twice as long from another seed found one lower by over 0.1 eV for 29 (18%), by 1.12 eV at most, and only a higher one for 25. It found one for 1 of the 2 that had none.", "In 14 random cases with no spin in the narrower cells, VASP's r²SCAN+rVV10 gave the saddles' heights over their two ends within 0.008 eV of this program's on average (1.0% of their mean size), and 0.04 eV at worst."], "outcome": "The top is a saddle that was converged on DFT's forces, with a negative curvature along its mode. DFT relaxations from its two sides gave the structures before and after it. Those could stop at 0.05 eV/Å, so either may be a shelf and no true minimum.", "top_above_the_reactants_eV": {"covered": {"rev-vdW-DF2": 0.73, "r²SCAN+rVV10": 0.68, "optB88-vdW": 0.77, "RPBE": 0.94, "range": "0.26 eV, 33% of their mean size (0.09 eV without RPBE)"}, "clean": {"rev-vdW-DF2": 0.59, "r²SCAN+rVV10": 0.56, "optB88-vdW": 0.62, "RPBE": 0.78}}, "top_above_the_products_eV": {"covered": {"rev-vdW-DF2": 0.73, "r²SCAN+rVV10": 0.78, "optB88-vdW": 0.72, "RPBE": 0.84, "range": "0.12 eV, 16% of their mean size (0.06 eV without RPBE)"}, "clean": {"rev-vdW-DF2": 0.92, "r²SCAN+rVV10": 1.02, "optB88-vdW": 0.87, "RPBE": 0.84}}, "reaction_energy_eV": {"covered": {"rev-vdW-DF2": 0.0, "r²SCAN+rVV10": -0.1, "optB88-vdW": 0.05, "RPBE": 0.11, "range": "0.21 eV, of values near zero (0.15 eV without RPBE)", "signs": "differ"}, "clean": {"rev-vdW-DF2": -0.32, "r²SCAN+rVV10": -0.46, "optB88-vdW": -0.25, "RPBE": -0.06}}, "rise_of_the_top_from_the_clean_face_eV": {"rev-vdW-DF2": 0.48, "r²SCAN+rVV10": 0.48, "optB88-vdW": 0.52, "RPBE": 0.69, "range": "0.21 eV, 39% of their mean size (0.04 eV without RPBE)", "signs": "agree"}, "rates": {"about": "By transition-state theory, at kT/h over the highest in free energy of the top and the two sides, with no tunnelling, diffusion or count of equivalent paths. Where two fragments meet, a constant is per site, and is to be multiplied by both coverages. The adsorbate's atoms vibrate harmonically on a rigid slab, with imaginary modes and those under 50 cm⁻¹ raised to that, which understates the entropy of what is loosely bound. They leave out the layer's own vibrations and the entropy of its arrangements.", "°C": [200, 300, 400], "forward": {"rev-vdW-DF2_zero_point_change_to_the_top_eV": -0.07, "rev-vdW-DF2_prefactor_over_the_top_at_300_°C_per_s": "2.0e+12", "log10_rate_constant_per_s": {"rev-vdW-DF2": [5.3, 6.5, 7.4], "r²SCAN+rVV10": [5.7, 6.9, 7.8], "optB88-vdW": [4.8, 6.1, 7.1], "RPBE": [2.9, 4.6, 5.8], "range": [2.8, 2.3, 2.0], "range_without_RPBE": [0.9, 0.8, 0.7]}}, "backward": {"rev-vdW-DF2_zero_point_change_to_the_top_eV": -0.01, "rev-vdW-DF2_prefactor_over_the_top_at_300_°C_per_s": "2.7e+12", "log10_rate_constant_per_s": {"rev-vdW-DF2": [4.7, 6.1, 7.0], "r²SCAN+rVV10": [4.2, 5.6, 6.7], "optB88-vdW": [4.9, 6.2, 7.1], "RPBE": [3.6, 5.1, 6.2], "range": [1.3, 1.1, 0.9], "range_without_RPBE": [0.7, 0.6, 0.4]}}}, "in_rev-vdW-DF2": {"apart": {"CHOH*": "C to 1 Ir", "CH*": "C to 3 Ir", "OH*": "O to 1 Ir"}, "along_the_path": {"before": {"eV_against_the_top_on_the_structures_mesh": -0.54, "parting_C1–O3_Å": 1.46, "bonded": "C to 2 Ir; O to 1 Ir"}, "top": {"eV_against_the_top_on_the_structures_mesh": 0.0, "parting_C1–O3_Å": 2.11, "bonded": "C to 2 Ir; O to 1 Ir"}, "after": {"eV_against_the_top_on_the_structures_mesh": -0.59, "parting_C1–O3_Å": 3.03, "bonded": "C to 3 Ir; O to 1 Ir"}}, "at_the_top": {"bonds_to_the_slab_Å": {"C1–Ir(s)": [1.95, 1.98], "O3–Ir(s)": [2.09]}, "own_bonds_Å": {"C1–H2": 1.09, "O3–H4": 0.98}, "bader_charge_e": -0.53, "bader_charges_e": {"C1": -0.21, "H2": 0.09, "O3": -0.93, "H4": 0.52}, "work_function_eV": {"the_layer_alone": 4.19, "with_it": 4.07}, "wavenumbers_cm-1": "323i 187 207 411 477 603 671 804 811 857 3048 3582", "to_the_nearest_spectators_Å": ["H4–C(l) 2.67", "C1–C(l) 2.99", "O3–C(l) 3.32"], "structure_Å": "C1 0.00 0.00 1.33; H2 0.23 -0.14 2.39; O3 -1.73 1.08 1.86; H4 -2.33 0.36 2.14; Ir(s) -0.65 -1.04 -0.18; Ir(s) 0.68 1.27 -0.02; Ir(s) -2.08 1.23 -0.20; C(l) -4.72 -0.29 1.13; C(l) 0.72 2.90 1.20; C(l) -2.06 4.32 1.15"}}, "run_times": ["a search for a fragment's layers with the learned potential PET-MAD (136 atoms): 1,180 s on 16 vCPUs (AMD EPYC).", "anneals by molecular dynamics, and relaxations with a learned potential, and not DFT (112 atoms): 98 s on one shared H100.", "relaxations with a learned potential, and not DFT (112 atoms): 1 s on one shared H100.", "rev-vdW-DF2 relaxation of a slab in our DFT code, 4 runs (112 atoms): 75 to 135 s each on 16 vCPUs (AMD EPYC).", "rev-vdW-DF2 single point on a slab in our DFT code, with a search for lower electronic states, 3 runs (112 to 116 atoms): 88 to 523 s each on 16 vCPUs (AMD EPYC, Intel Xeon).", "a search for a fragment's poses with the learned potential PET-MAD (100 atoms): 173 s on 16 vCPUs (AMD EPYC).", "a search for a step's saddles with the learned potential PET-MAD, 2 runs (100 to 116 atoms): 1,139 to 1,886 s each on 16 vCPUs (AMD EPYC).", "a search for a fragment's poses among spectators with the learned potential PET-MAD (116 atoms): 389 s on 16 vCPUs (AMD EPYC).", "rev-vdW-DF2 search for a saddle and its ends in our DFT code, with the learned potential PET-MAD choosing the steps (116 atoms): 1,099 s on 16 vCPUs (AMD EPYC).", "r²SCAN+rVV10 single point on a slab in our DFT code, with a search for lower electronic states, 2 runs (112 to 116 atoms): 234 to 295 s each on 16 vCPUs (AMD EPYC).", "optB88-vdW single point on a slab in our DFT code, with a search for lower electronic states, 2 runs (112 to 116 atoms): 85 to 100 s each on 16 vCPUs (AMD EPYC).", "RPBE single point on a slab in our DFT code, with a search for lower electronic states, 2 runs (112 to 116 atoms): 56 to 208 s each on 16 vCPUs (AMD EPYC, Intel Xeon).", "rev-vdW-DF2 force constants of an adsorbate by finite differences in our DFT code (116 atoms): 809 s on 16 vCPUs (Intel Xeon)."]}